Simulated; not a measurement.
{"formula": "Ti2Fe2Rh2InGa", "space_group": "P-4m2", "property": "orbital make-up of the electronic states", "method": {"name": "r²SCAN, with Löwdin's projections of the states", "program": "our DFT code", "known_error": "In our tests on 61 crystals, our DFT code and VASP agreed within 0.05 eV on a centre and 1 point on a share nine times in ten, but another choice of orbitals often changes a share by 10 to 60% of itself, and typically moves a centre by 0.1 eV, or by 0.3 for an early metal's d and 0.7 for a metal's p."}, "notes": ["Our DFT code projects the states on free atoms' orbitals, made orthogonal by Löwdin's method, and our own script averages over energy, so counts and shares are approximate.", "A shell's centre is the mean energy of the middle 80% of its filled states, over all its element's atoms, and its marks are the means around their 10% and 90% points. Its count includes its share of the bonds, so a formally empty shell has one too.", "Energies are from the Fermi level, and states are counted down to −12 eV, or −17 for Ti 3d, In 5s, In 5p, Ga 4s and Ga 4p. A shell may have gaps between its marks, so its centre is a mean and needn't be a level. Weight in a distant band can pull a mark far out, and the centre too.", "Densities of states are of both spins, and are converged to about 5%, except beside narrow peaks and in dips. Those at the Fermi level are averaged over about 0.1 eV, so beside a steep edge they take in its tail.", "The rest of the states lies in shells that aren't named, such as most elements' outer s, or in no orbital, as between the atoms. Most metals' empty p shells aren't projected on, so their neighbours' counts and shares take in part of that weight.", "These states are calculated without spin–orbit coupling, which would split In 5p.", "The remaining notes are on the crystal's structure and ground state.", "r²SCAN puts the magnetic metals Cr, Fe and Co too low in energy beside many of their compounds, so one that has been made can seem unstable, most of all where that element is among its competing phases.", "r²SCAN can give a metal moments that are too large, or that the real one lacks, and can choose the wrong order."], "structure": {"cell": {"a": 4.361, "c": 6.084}, "sites": [["Ti", "1a", 0, 0, 0], ["Ti", "1c", 0.5, 0.5, 0.5], ["Fe", "2g", 0, 0.5, 0.2613], ["Rh", "2g", 0, 0.5, 0.7321], ["In", "1b", 0.5, 0.5, 0], ["Ga", "1d", 0, 0, 0.5]], "relaxed_in": "r²SCAN", "starting_structure": "a calculated one from the Open Quantum Materials Database"}, "values": {"filled_shells": {"Ti 3d": {"electrons_per_atom": 2.8, "centre_eV": -2.09, "lower_mark_eV": -4.8, "upper_mark_eV": -0.5}, "Fe 3d": {"electrons_per_atom": 6.8, "centre_eV": -2.32, "lower_mark_eV": -4.0, "upper_mark_eV": -0.6}, "Rh 4d": {"electrons_per_atom": 8.3, "centre_eV": -3.03, "lower_mark_eV": -4.6, "upper_mark_eV": -1.5}, "In 5s": {"electrons_per_atom": 1.2, "centre_eV": -6.81, "lower_mark_eV": -8.3, "upper_mark_eV": -2.4}, "In 5p": {"electrons_per_atom": 2.7, "centre_eV": -3.22, "lower_mark_eV": -5.5, "upper_mark_eV": -0.8}, "Ga 4s": {"electrons_per_atom": 1.2, "centre_eV": -7.48, "lower_mark_eV": -8.8, "upper_mark_eV": -3.1}, "Ga 4p": {"electrons_per_atom": 2.6, "centre_eV": -3.42, "lower_mark_eV": -5.5, "upper_mark_eV": -0.8}}, "states_at_the_fermi_level_per_eV_per_atom": 0.38, "mean_states_per_eV_per_atom_in_ranges_from_the_fermi_level": {"−1.5 to 0 eV": 0.86, "−0.3 to 0 eV": 0.5, "0 to 0.3 eV": 0.54, "0 to 1.5 eV": 0.59}, "shares_at_the_fermi_level_percent": {"Fe 3d": 39, "Ti 3d": 23, "Rh 4d": 18, "Ga 4p": 6, "In 5p": 5, "the rest": 8}, "states_at_the_fermi_level_per_eV_per_atom_of_its_element": {"Ti 3d": 0.35, "Fe 3d": 0.59, "Rh 4d": 0.27, "In 5s": 0.012, "In 5p": 0.15, "Ga 4s": 0.014, "Ga 4p": 0.19}}, "ground_state": {"method": "r²SCAN", "program": "our DFT code", "energy_above_hull_meV_per_atom": 97, "magnetic_order": "antiferromagnetic"}, "notes_on_the_results": {"notes": ["Within 1.5 eV of the Fermi level the density of states, per eV and atom and averaged over about 0.1 eV, is highest (1.42) at −0.75 eV. It stays above half of that from −1.43 to −0.48 eV. Within 1.5 eV of the Fermi level it is lowest (0.38) at the Fermi level."]}, "run_times": {"this_property": ["Our DFT code, r²SCAN single point with density of states (8 atoms, 384 k-points, 2,475-point k-mesh for the density of states, spin-polarised): 99 s on 16 vCPUs (AMD EPYC)."]}}